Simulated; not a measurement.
{"formula": "C29H20CoN2O3P", "space_group": "C2", "property": "band gap", "method": {"name": "HSE06, without phonons or spin–orbit coupling, but for the values that name the coupling", "program": "dft", "known_error": "In our tests on crystals of molecules or rare-gas atoms, HSE06's gap was 2 to 4.6 eV narrower than our G₀W₀'s and 3.8 narrower than one measured band gap, though 0.3 above one edge of absorption."}, "notes": ["If this gap lies between the filled and the empty d levels of Co, HSE06 may overstate it, since in pyrite it sets such levels over 1 eV farther apart than GW does (Zhang and Jiang, 2021, Front. Chem. 9, 747972).", "HSE06's band edges were sought on its k-mesh, at points where the ground state's bands lie at or near their edges, and where its own levels pointed to a narrower gap. So a place that symmetry doesn't fix is usually taken from those bands, and is only rough.", "Coordinates of k are in the reciprocal axes of the conventional cell."], "structure": {"cell": {"a": 18.188, "b": 7.065, "c": 12.956, "beta": 134.34}, "sites": [["N", "4c", 0.2237, -0.0073, 0.155], ["H", "4c", 0.048, 0.8056, 0.8097], ["H", "4c", 0.1038, 0.6003, 0.7205], ["H", "4c", 0.1132, 0.0282, 0.5085], ["H", "4c", 0.1044, 0.2743, 0.8035], ["H", "4c", 0.1321, 0.7916, 0.3045], ["H", "4c", 0.1719, 0.3506, 0.0504], ["H", "4c", 0.2014, 0.3678, 0.5986], ["H", "4c", 0.2599, 0.8289, 0.7055], ["H", "4c", 0.2469, 0.0665, 0.9974], ["H", "4c", 0.2572, 0.5766, 0.5103], ["Co", "2a", 0, 0.9846, 0], ["C", "2a", 0, 0.7324, 0], ["C", "4c", 0.0067, 0.7101, 0.2799], ["C", "4c", 0.025, 0.5944, 0.6708], ["C", "4c", 0.0335, 0.1158, 0.1443], ["C", "4c", 0.0453, 0.4677, 0.4425], ["C", "4c", 0.101, 0.1674, 0.6448], ["C", "4c", 0.1081, 0.7024, 0.3447], ["C", "4c", 0.1442, 0.0398, 0.6164], ["C", "4c", 0.1379, 0.1762, 0.7817], ["C", "4c", 0.1378, 0.9853, 0.0949], ["C", "4c", 0.147, 0.4618, 0.5084], ["C", "4c", 0.1781, 0.5803, 0.4593], ["C", "4c", 0.2192, 0.0609, 0.8914], ["C", "4c", 0.2263, 0.9277, 0.7268], ["C", "4c", 0.2359, 0.4395, 0.1357], ["P", "2b", 0, 0.3175, 0.5], ["O", "2a", 0, 0.5706, 0], ["O", "4c", 0.0561, 0.2022, 0.2377]], "relaxed_in": "r²SCAN+rVV10", "starting_structure": "a measured one from the Crystallography Open Database"}, "values": {"band_gap_eV": 4.53, "gap_type": "indirect", "valence_top_at": "zone-boundary point k = (0, 0, 0.5)", "conduction_bottom_at": "near k = (0, 0.45, 0.01)", "least_direct_gap_eV": 4.58, "least_direct_gap_at": "near k = (0, 0.43, 0)", "band_gap_with_spin_orbit_eV": 4.53}, "ground_state": {"method": "r²SCAN+rVV10", "program": "dft", "energy_above_hull_meV_per_atom": 290, "band_gap_eV": 3.59, "magnetic_order": "none"}, "notes_on_the_results": {"notes": ["Spin–orbit coupling doesn't change the gap in r²SCAN on this structure, and so is taken not to change HSE06's.", "The remaining notes are on the crystal's structure and ground state.", "Its volume ends 5% smaller than in the measured structure from which it began. The calculation leaves out thermal and zero-point expansion."]}, "run_times": {"this_property": ["HSE06 single point with band energies (56 atoms, 12 k-points, bands at 6 k-points): 55 s on 16 vCPUs (AMD EPYC).", "r²SCAN single point, 2 runs (56 atoms): 10 s (24 k-points) and 23 s (72 k-points) on 16 vCPUs (AMD EPYC).", "r²SCAN single point with band energies, 2 runs (56 atoms, 24 k-points): 25 s (bands at 38 k-points) and 35 s (bands at 48 k-points) on 16 vCPUs (AMD EPYC).", "r²SCAN+SOC single point with band energies (56 atoms, 24 k-points, with a search for the band edges over many further k-points): 2.0 min on 16 vCPUs (AMD EPYC).", "Together these used 71 vCPU-minutes.", "Of these, the runs added for a study of the band edges with spin–orbit coupling (methods run: r²SCAN, r²SCAN+SOC) used 56 vCPU-minutes.", "A calculation may also rest on runs that weren't added for it."]}}